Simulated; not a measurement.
{"material": "amorphous SiO₂/largely crystalline HfO₂ with an oxide layer of In", "family": "dipole layers between amorphous silica and largely crystalline hafnia", "design": {"dopant": "In", "codopant": null, "share": 50}, "added_cations_1e14_per_cm2": {"In": 7.26}, "method": "Learned potentials made this structure. NEP89 quenched the two films, and PET-MAD relaxed them, and then, with every mass set to 25 u, melted the middle of the stack at 5000 K, held it at 3200 K for 4.5 ps, cooled it to 1400 K in 9 ps and then to 100 K, and relaxed it. r²SCAN at 500 eV (PAW, Γ point, dipole correction) then relaxed it for up to 12 steps, towards 0.12 eV/Å. Atoms tagged 0 stayed where the potentials put them, and those tagged 2 moved as one body. The undoped stacks' and crystalline oxides' values were calculated beforehand in the DFT code, with the same PAW files. A threshold shift is the vacuum step of a blank, which is the same stack with a layer of HfO₂, less this stack's.", "check_against_measurements": "This method missed its check: for six elements, differences between mean shifts were 0.32 V off, where 0.25 was allowed and predicting no change gives 0.44. That supports a large change's direction, and not its size. The other quantities are unchecked. No measured shift was compared for In.", "limits": "There is no silicon channel, gate metal or fixed charge, and the layer was put at the interface by hand. The potentials have no explicit long-range electrostatics. PET-MAD's energies favour large dipoles more than r²SCAN's do, so it probably exaggerates differences between layers. The slab's free faces can set its gap. The melt's height is fixed by an assumed volume for each oxide, which the added thickness mostly repeats.", "note": "This is one small glass. Its step scatters from glass to glass by 0.6 to 1.2 V, depending on the layer, so only the mean of many is a prediction. A state's shares are as the DFT code divides it among the atoms, and another division would give other shares.", "zero_of_the_shifts": "The blank only adds HfO₂ to HfO₂, which should shift nothing, yet its vacuum step lies 0.26 ± 0.05 V from that of the stack with no layer, for an unknown cause. So the zero of these shifts is unsure by about that much, and those from the blank were mostly more negative than the measured ones. This layer's mean shift is negative from the blank and positive from the stack with no layer, so the calculation doesn't show which way it moves a threshold.", "threshold_shift_of_all_cells_V": {"mean": -0.026, "standard_error": 0.066, "cells": 124, "mean_from_the_stack_with_no_layer": 0.25}, "r2SCAN": {"vacuum_step_hafnia_less_silica_eV": -1.331, "slab_gap_eV": 3.161, "highest_filled_state_shares": {"Si": 0.01, "O": 0.95, "Hf": 0.0, "In": 0.03}, "lowest_empty_state_shares": {"Si": 0.04, "O": 0.56, "Hf": 0.03, "In": 0.36}, "threshold_shift_V": -0.142, "largest_force_left_eV_per_angstrom": 0.675, "dopants": {"In": {"effective_coordination_number": 4.5, "oxygen_bond_angstrom": 2.098, "share_of_its_oxygens_on_Si": 0.46, "share_of_its_oxygens_on_Hf": 0.43}}, "Si_O_Si_bridges": 41, "oxygens_on_one_Si": 14, "O_O_bonds": 0}, "structure_from_the_learned_potentials": {"cell_angstrom": [10.5, 10.5, 29.0], "elements": "Si Si O O O O O Si O O Si O O O Si O O O Si O O Si Si O O O O Si O O O O Si O Si O Si O Si O O O O O Si O Si Si Si O O Si Si O O O O O O Si O O O O O Si O Si Si O Si O O O O Hf O Hf Hf Hf O O O O O O Hf Hf Hf O O O Hf Hf Hf O O O O O Hf O O O O Hf Hf O O Hf O Hf O O O Hf Hf O O O Hf Hf O O Hf O Hf Hf O Hf O Hf O O O O O O O O O O O O O O In In In In In O In O O O In In O O O O O O", "tags": "00011101010000001100100100011011000111101101111110000000010110110001011022212212211211211212211211212222111122221212121212111122212211111111222211111111111111111111", "positions_angstrom": [[7.484, 8.54, 6.256], [7.099, 0.85, 6.245], [1.597, 6.34, 5.914], [5.913, 0.087, 12.228], [4.437, 7.116, 12.243], [8.446, 0.578, 11.474], [4.735, 9.194, 8.923], [8.842, 7.44, 12.74], [6.748, 2.186, 5.378], [0.519, 10.493, 11.174], [2.865, 2.581, 6.381], [6.34, 3.605, 7.489], [8.898, 7.745, 6.303], [1.711, 3.65, 5.944], [1.023, 4.974, 6.556], [5.766, 0.5, 7.145], [9.739, 3.664, 14.199], [7.185, 6.993, 12.532], [5.43, 6.338, 6.02], [4.28, 2.982, 5.741], [6.626, 2.458, 11.183], [6.027, 9.98, 8.395], [9.657, 0.68, 8.075], [1.615, 3.15, 10.122], [5.428, 6.012, 7.635], [2.886, 7.628, 7.871], [1.308, 4.886, 8.158], [5.768, 6.326, 12.369], [10.0, 4.651, 9.805], [9.919, 5.189, 6.364], [6.619, 0.303, 9.641], [10.023, 2.859, 11.602], [6.574, 5.019, 8.272], [10.076, 2.051, 8.869], [5.82, 3.424, 5.948], [0.116, 0.89, 14.339], [6.799, 0.818, 11.161], [6.786, 0.766, 18.043], [9.307, 4.398, 15.601], [6.456, 7.503, 5.59], [2.934, 0.998, 10.382], [9.075, 8.096, 14.171], [7.07, 8.876, 7.804], [9.734, 6.163, 12.426], [5.698, 3.74, 10.873], [6.425, 4.77, 9.84], [5.435, 8.305, 16.224], [2.134, 10.282, 11.113], [9.512, 9.956, 10.836], [3.097, 2.569, 7.981], [2.08, 8.963, 5.785], [1.762, 10.338, 6.615], [2.645, 7.499, 6.266], [8.332, 1.097, 7.265], [2.472, 10.2, 8.059], [7.482, 9.965, 5.445], [10.321, 6.966, 8.314], [2.426, 8.884, 10.229], [4.007, 6.961, 5.577], [0.572, 5.817, 9.303], [2.301, 4.115, 13.14], [2.395, 1.121, 5.86], [9.41, 10.031, 9.211], [4.27, 3.263, 10.28], [0.201, 0.15, 6.945], [9.241, 6.435, 7.193], [7.943, 5.784, 7.885], [10.488, 3.104, 10.059], [3.154, 8.936, 8.793], [9.132, 8.543, 11.501], [2.985, 2.482, 9.631], [5.884, 4.93, 5.292], [5.588, 4.207, 21.691], [5.59, 7.708, 21.685], [8.116, 0.714, 21.886], [10.459, 7.618, 19.363], [8.113, 7.712, 21.882], [4.332, 0.707, 23.269], [5.454, 0.894, 19.554], [9.581, 4.21, 23.28], [2.862, 7.704, 21.876], [3.729, 8.001, 18.876], [6.786, 6.006, 20.003], [0.341, 0.72, 21.687], [1.39, 9.428, 19.886], [9.261, 0.586, 17.676], [4.333, 4.205, 23.274], [8.039, 2.396, 18.114], [2.486, 9.375, 17.955], [5.622, 2.459, 23.648], [6.304, 9.422, 15.483], [0.337, 4.208, 21.698], [9.582, 7.71, 23.269], [5.887, 4.94, 16.151], [0.282, 4.265, 19.608], [3.182, 2.453, 23.703], [3.857, 0.266, 18.57], [9.264, 9.442, 19.75], [0.373, 9.462, 23.632], [1.31, 0.711, 18.068], [1.75, 9.458, 22.164], [0.34, 7.706, 21.687], [2.866, 0.71, 21.878], [3.183, 9.455, 23.69], [1.485, 6.043, 20.12], [0.062, 0.654, 19.618], [5.584, 4.353, 19.498], [4.603, 5.248, 17.78], [8.432, 5.965, 23.702], [9.585, 0.711, 23.272], [5.592, 0.718, 21.689], [1.746, 2.458, 22.177], [9.611, 5.816, 19.302], [5.621, 9.458, 23.636], [6.828, 2.502, 20.017], [6.998, 5.96, 22.174], [0.268, 1.18, 16.227], [8.113, 4.211, 21.894], [1.715, 7.718, 14.108], [3.183, 5.96, 23.7], [5.517, 7.545, 19.622], [7.0, 9.462, 22.172], [1.458, 2.362, 20.091], [3.845, 8.83, 16.336], [7.971, 9.461, 18.18], [1.945, 2.303, 16.222], [4.33, 7.705, 23.264], [1.745, 5.955, 22.176], [8.434, 9.461, 23.7], [2.876, 6.072, 18.611], [0.372, 5.962, 23.648], [6.998, 2.461, 22.179], [6.52, 9.432, 19.956], [9.515, 2.567, 19.456], [7.489, 1.703, 14.486], [4.394, 2.691, 19.314], [1.428, 7.482, 17.913], [3.816, 0.852, 14.51], [9.351, 8.157, 17.544], [1.806, 4.324, 18.268], [8.434, 2.46, 23.708], [5.621, 5.959, 23.641], [0.374, 2.457, 23.651], [2.862, 4.206, 21.891], [6.252, 8.165, 17.718], [10.348, 5.586, 15.893], [0.397, 4.554, 12.738], [2.683, 2.359, 18.247], [2.616, 9.6, 14.602], [2.333, 7.398, 12.146], [10.488, 7.644, 15.645], [7.774, 4.879, 15.512], [5.879, 0.526, 14.269], [6.778, 3.917, 17.815], [4.797, 3.726, 15.188], [5.652, 4.731, 12.196], [9.1, 1.839, 13.3], [3.078, 2.853, 14.527], [4.224, 5.85, 20.109], [5.463, 6.826, 15.55], [2.654, 9.665, 12.49], [9.444, 3.066, 16.674], [1.176, 9.629, 16.171], [1.451, 6.309, 10.562]]}, "structure_after_r2SCAN": {"cell_angstrom": [10.5, 10.5, 29.0], "elements": "Si Si O O O O O Si O O Si O O O Si O O O Si O O Si Si O O O O Si O O O O Si O Si O Si O Si O O O O O Si O Si Si Si O O Si Si O O O O O O Si O O O O O Si O Si Si O Si O O O O Hf O Hf Hf Hf O O O O O O Hf Hf Hf O O O Hf Hf Hf O O O O O Hf O O O O Hf Hf O O Hf O Hf O O O Hf Hf O O O Hf Hf O O Hf O Hf Hf O Hf O Hf O O O O O O O O O O O O O O In In In In In O In O O O In In O O O O O O", "tags": "00011101010000001100100100011011000111101101111110000000010110110001011022212212211211211212211211212222111122221212121212111122212211111111222211111111111111111111", "positions_angstrom": [[7.484, 8.54, 6.256], [7.099, 0.85, 6.245], [1.597, 6.34, 5.914], [5.923, 0.305, 12.357], [4.39, 7.184, 12.023], [8.377, 0.575, 11.364], [4.735, 9.194, 8.923], [8.677, 7.444, 12.518], [6.748, 2.186, 5.378], [0.486, 10.526, 11.005], [2.865, 2.581, 6.381], [6.34, 3.605, 7.489], [8.898, 7.745, 6.303], [1.711, 3.65, 5.944], [1.023, 4.974, 6.556], [5.766, 0.5, 7.145], [9.74, 3.44, 14.09], [7.06, 7.138, 12.26], [5.43, 6.338, 6.02], [4.28, 2.982, 5.741], [6.633, 2.55, 11.226], [6.027, 9.98, 8.395], [9.657, 0.68, 8.075], [1.597, 3.191, 10.117], [5.428, 6.012, 7.635], [2.886, 7.628, 7.871], [1.308, 4.886, 8.158], [5.652, 6.48, 12.641], [9.907, 4.622, 9.701], [9.919, 5.189, 6.364], [6.509, 0.356, 9.652], [9.965, 2.885, 11.534], [6.574, 5.019, 8.272], [10.076, 2.051, 8.869], [5.82, 3.424, 5.948], [-0.152, 0.572, 13.784], [6.728, 0.898, 11.142], [6.38, 0.508, 17.274], [9.238, 4.344, 15.363], [6.456, 7.503, 5.59], [2.915, 1.031, 10.283], [8.912, 8.179, 13.914], [7.07, 8.876, 7.804], [9.502, 6.084, 12.354], [5.676, 3.867, 10.945], [6.412, 4.782, 9.836], [5.376, 7.976, 15.476], [2.091, 10.321, 10.986], [9.479, 9.956, 10.754], [3.097, 2.569, 7.981], [2.08, 8.963, 5.785], [1.762, 10.338, 6.615], [2.645, 7.499, 6.266], [8.332, 1.097, 7.265], [2.472, 10.2, 8.059], [7.482, 9.965, 5.445], [10.321, 6.966, 8.314], [2.371, 8.852, 10.188], [4.007, 6.961, 5.577], [0.499, 5.772, 9.265], [2.244, 4.205, 13.073], [2.395, 1.121, 5.86], [9.339, 10.009, 9.14], [4.251, 3.309, 10.341], [0.201, 0.15, 6.945], [9.241, 6.435, 7.193], [7.943, 5.784, 7.885], [10.473, 3.121, 10.019], [3.154, 8.936, 8.793], [9.137, 8.498, 11.289], [2.984, 2.545, 9.625], [5.884, 4.93, 5.292], [5.153, 3.908, 20.948], [5.155, 7.409, 20.942], [7.68, 0.415, 21.142], [10.021, 7.306, 18.687], [7.678, 7.413, 21.139], [3.896, 0.408, 22.525], [5.11, 0.591, 18.811], [9.146, 3.911, 22.537], [2.426, 7.406, 21.132], [3.356, 7.742, 18.218], [6.377, 5.674, 19.293], [-0.094, 0.422, 20.944], [0.969, 9.104, 19.219], [8.88, 0.324, 16.942], [3.898, 3.907, 22.531], [7.675, 2.108, 17.384], [2.078, 9.139, 17.497], [5.186, 2.161, 22.905], [6.399, 9.185, 15.17], [-0.098, 3.909, 20.954], [9.146, 7.412, 22.526], [5.762, 4.675, 15.558], [-0.181, 3.936, 18.788], [2.747, 2.154, 22.96], [3.483, 0.015, 17.848], [8.804, 9.159, 19.008], [-0.062, 9.163, 22.888], [0.885, 0.462, 17.53], [1.315, 9.159, 21.421], [-0.096, 7.408, 20.944], [2.43, 0.412, 21.135], [2.748, 9.157, 22.946], [1.052, 5.757, 19.35], [-0.486, 0.359, 18.95], [5.176, 4.054, 18.801], [4.314, 5.148, 16.963], [7.997, 5.667, 22.959], [9.15, 0.413, 22.529], [5.157, 0.419, 20.946], [1.31, 2.159, 21.434], [9.16, 5.539, 18.63], [5.186, 9.16, 22.893], [6.42, 2.196, 19.276], [6.562, 5.661, 21.431], [-0.009, 0.917, 15.627], [7.678, 3.912, 21.151], [1.62, 7.602, 13.729], [2.748, 5.662, 22.957], [5.137, 7.205, 18.867], [6.565, 9.163, 21.429], [1.027, 2.158, 19.385], [3.821, 8.381, 15.606], [7.567, 9.147, 17.324], [1.643, 2.04, 15.63], [3.895, 7.406, 22.521], [1.31, 5.656, 21.433], [7.999, 9.162, 22.957], [2.472, 5.796, 17.857], [-0.063, 5.664, 22.905], [6.562, 2.163, 21.436], [6.091, 9.11, 19.109], [9.02, 2.175, 18.901], [7.607, 1.687, 14.809], [4.027, 2.397, 18.596], [1.059, 7.255, 17.203], [3.795, 0.727, 14.501], [9.026, 7.884, 16.88], [1.482, 4.055, 17.558], [7.998, 2.161, 22.965], [5.186, 5.66, 22.897], [-0.062, 2.158, 22.908], [2.427, 3.908, 21.148], [6.017, 7.506, 16.936], [10.34, 5.499, 15.438], [0.313, 4.607, 12.661], [2.279, 2.071, 17.649], [2.613, 9.458, 14.283], [2.36, 7.308, 11.888], [10.413, 7.535, 15.122], [7.712, 4.83, 15.153], [5.871, 0.668, 14.402], [6.411, 3.639, 17.165], [4.887, 3.256, 14.662], [5.624, 4.848, 12.262], [8.874, 1.842, 13.076], [2.98, 2.647, 14.138], [3.794, 5.517, 19.338], [5.477, 6.595, 14.393], [2.701, 9.845, 12.342], [9.372, 3.21, 16.616], [1.033, 9.486, 15.658], [1.339, 6.179, 10.558]]}, "run_times": ["melt and quench of 2 cells with the learned potential PET-MAD, 64 runs (164 atoms): 2,241 to 4,167 s each on 4 vCPUs (AMD EPYC, Intel Xeon).", "r²SCAN relaxation, 127 runs (164 atoms): 98 to 1,196 s each on 16 vCPUs (AMD EPYC, Intel Xeon).", "HSE06 single point, 4 runs (164 atoms): 420 to 508 s each on 16 vCPUs (AMD EPYC)."]}